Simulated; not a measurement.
{"formula": "BaSnO3", "space_group": "Pm-3m", "property": "point defect", "of": {"defect": "Sn on Ba's site"}, "method": {"name": "DD-RSH-CAM supercell at one k-point, with the atoms relaxed from where r²SCAN left them after a search in PBEsol, and corrected for its size, with r²SCAN's changes of energy in a larger supercell of 130 atoms", "program": "VASP 6.6.1, with our DFT code for the band gap and the permittivities, and pydefect 0.10.1 for the correction", "known_error": "This sort of defect wasn't checked systematically, but donors' levels deeper than 0.1 eV were 0.4 eV from measured ones on average, and anion vacancies' 0.2 eV; those tests had no larger supercell and no relaxation in the hybrid."}, "notes": ["Charges from +2 to 0 were calculated, in a supercell of 60 atoms whose images lie 10.1 Å apart. There, at one mean-value k-point, away from Γ, VASP relaxed nine defect structures with PBEsol, and then, with r²SCAN, the best at each charge that the defect held. A relaxation stops, often at its first step in the second functional, once it is predicted to gain under 4 meV more in the first or 8 meV in the second, and that gain is counted. One that runs out of steps may have up to 50 meV left. The size correction (after Kumagai and Oba) uses a static permittivity of 18.3.", "In our tests on nine oxides of Zn, Cd or main-group metals, DD-RSH-CAM's gap was always wider than the measured one, by 0.7 eV on average. So this gap may be too wide, and levels may lie nearer one edge or both than is given.", "The remaining notes are on the crystal's structure and ground state.", "The gap of an oxide of Zn, Cd, In or tetravalent Sn in r²SCAN is often half the real one."], "caution": "Some of these results are doubtful; see the notes after them.", "structure": {"cell": {"a": 4.131}, "sites": [["Ba", "1a", 0, 0, 0], ["Sn", "1b", 0.5, 0.5, 0.5], ["O", "3c", 0, 0.5, 0.5]], "relaxed_in": "r²SCAN", "starting_structure": "a measured one from the Crystallography Open Database"}, "values": {"host_band_gap_eV": 3.7, "stable_charges": [2, 0], "further_charges_may_be_stable": true, "transition_levels": [{"charges": "+2/0", "above_valence_band_eV": 2.3, "below_conduction_band_eV": 1.41}]}, "ground_state": {"method": "r²SCAN", "program": "our DFT code", "energy_above_hull_meV_per_atom": 0, "magnetic_order": "none"}, "notes_on_the_results": {"notes": ["VASP then relaxed the perfect cell and three of the defect's structures in DD-RSH-CAM, on the same lattice. The perfect cell's atoms hardly moved. The valence-band top is the perfect cell's highest level, moved by r²SCAN's step from its k-point to the true top, and the gap of 3.7 eV is DD-RSH-CAM's by our DFT code. These values leave out spin–orbit coupling, which hardly changes the ground state's gap. DD-RSH-CAM's share of exact exchange falls from 100% at short range to 23% at long range, which is the inverse of the crystal's electronic permittivity, and is half way between at 0.3 Å.", "With r²SCAN, VASP also relaxed the states that are stable or nearly so in a larger supercell, of 130 atoms whose images lie 13.1 Å apart, and corrected them likewise. That changed their energies by −0.04 eV at +2, −0.01 eV at +1 and −0.03 eV at 0. DD-RSH-CAM wasn't run in that cell, and its energies at those charges are given the same changes.", "As the Fermi level rises through the gap, the defect's charge goes from +2 to 0. (+2/0) lies 2.30 eV above the valence-band top and 1.41 eV below the conduction-band bottom. It takes more than one electron at once (negative U), and there the charge +1 lies 0.14 eV higher. No negative state was found to be stable in the gap.", "Counting from the valence-band top, the study from r²SCAN's energies, in HSE06's gap of 2.5 eV, has (+2/0) at 1.49 eV. That puts (+2/0) 1.02 eV below HSE06's conduction-band bottom.", "At a charge of +2, it has 6 O at 2.07 to 2.20 Å, where Ba had 12 O at 2.92 Å (of which 6 O are now 3.49 to 3.87 Å away), and lies 1.0 Å off the site. At a charge of 0, it has 8 O at 2.35 to 3.07 Å, where Ba had 12 O at 2.92 Å (of which 4 O are now 3.46 to 3.49 Å away), and lies 0.6 Å off the site.", "The defect's own relaxation in DD-RSH-CAM gained 0.07 eV at +2, 0.11 eV at +1 and 0.02 eV at 0.", "The following capture's numbers are only for information, and aren't settled, since one of its two states isn't counted as stable. At a charge of 0 the defect can capture a hole from the valence-band top, which frees 2.15 eV. The atoms then move, by 4.4 amu^½ Å in mass-weighted distance, and give 1.11 eV to phonons, so the emission peaks at 1.05 eV. Of that relaxation, 0.38 eV is the correction for the cell's size, mostly for the ions' polarisation beyond it. The motion and its forces are only those within the cell. By the forces that set off that motion, the phonons' mean energy is 48 meV, and so the Huang–Rhys factor is 23. That makes the band 0.54 eV wide at half its height in the cold, and 0.63 eV at 300 K. The two states' parabolas cross 0.25 eV up, which is the classical barrier to capture without light. Any error in DD-RSH-CAM's gap passes into these energies. This capture is at the level (+1/0), 2.15 eV above the valence-band top and 1.55 eV below the conduction-band bottom. That isn't among the levels above, since the state at a charge of +1 misses being stable by 0.14 eV where it comes nearest. In that state, with one unpaired electron and 50% of the atoms' spin on one Sn, it has 6 O at 2.12 to 2.58 Å, where Ba had 12 O at 2.92 Å (of which 6 O are now 3.32 to 3.75 Å away), and lies 0.8 Å off the site.", "No run was made at a negative charge, since the search stops where PBEsol shows no level of the defect's own for more electrons, so such a state isn't ruled out.", "Places off the site weren't searched at a charge of +2, and so small an ion may lie lower at one. Only the nearest neighbours are listed, so longer bonds may be left out."]}, "run_times": {"this_property": ["Our DFT code, r²SCAN DFPT permittivity and Born charges with their ground state (5 atoms, 256 k-points, further k-points of its own for the field's response): 13 s on 4 vCPUs (AMD EPYC).", "Our DFT code, RPA@r²SCAN dielectric matrix at one q-point with its ground state (5 atoms, 2×2×2 k-mesh, 633 empty bands, 150 eV screening cutoff): 6 s on 4 vCPUs (AMD EPYC).", "Our DFT code, DD-RSH-CAM single point (5 atoms, 128 k-points): 9 s on 16 vCPUs (AMD EPYC).", "Our DFT code, r²SCAN single point (5 atoms, 128 k-points): 4 s on 4 vCPUs (AMD EPYC).", "Our DFT code, HSE06 single point (5 atoms, 128 k-points): 8 s on 16 vCPUs (AMD EPYC).", "Our DFT code, r²SCAN single point with band energies (5 atoms, 256 k-points, bands at 4 k-points): 4 s on 4 vCPUs (AMD EPYC).", "Our DFT code, r²SCAN DFPT Γ-point phonons, permittivity and Born charges with their ground state (5 atoms, 256 k-points, further k-points of its own for the field's response): 19 s on 4 vCPUs (AMD EPYC).", "pydefect, finite-size charge corrections, 12 runs: 2 to 3 s each on 4 vCPUs, summing to 31 s.", "Its runs, timed or not, include those on the perfect crystal, and the semilocal search for the defect's structures."]}}